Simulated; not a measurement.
{"formula": "Pd2TiIn", "space_group": "P4/mmm", "property": "electric field gradients and quadrupole couplings", "method": {"name": "r²SCAN", "program": "our DFT code", "known_error": "In our tests on 74 crystals, 83 quadrupole couplings of various elements lay typically 10% from the measured ones, and within 25% four times in five, though small ones can be far off."}, "notes": ["The gradients are for atoms at rest. Vzz is the tensor's principal value of largest size. A coupling is the size of eQVzz/h, for the isotope's tabulated quadrupole moment Q (Stone, IAEA, INDC(NDS)-0833, 2021).", "Spin–orbit coupling is left out, which can move the gradients at and beside In. In our tests it moved some heavy elements' by next to nothing, and Bi's in Bi₂Se₃ by over half.", "The gradient at Pd is what is left of large parts that cancel. In our repeats of gradients over 0.3 × 10²¹ V/m² that passed our other checks, our DFT code's and VASP's sizes differed by over a quarter at 3 of 36 sites of Pd and 12 of 55 of Pt."], "caution": "Some of these results are doubtful; see the notes after them.", "structure": {"cell": {"a": 3.251, "c": 6.321}, "sites": [["Pd", "2g", 0, 0, 0.2207], ["Ti", "1c", 0.5, 0.5, 0], ["In", "1d", 0.5, 0.5, 0.5]], "relaxed_in": "r²SCAN", "starting_structure": "a calculated one from the Alexandria database"}, "values": {"sites": {"Pd": {"Vzz_1e21_V_per_m2": -7.23, "asymmetry": 0.0, "isotope": "105Pd", "quadrupole_coupling_size_MHz": 115, "highest_NQR_line_MHz": 34.6}, "Ti": {"Vzz_1e21_V_per_m2": 1.52, "asymmetry": 0.0, "isotope": "49Ti", "quadrupole_coupling_size_MHz": 9.09, "highest_NQR_line_MHz": 1.95}, "In": {"Vzz_1e21_V_per_m2": -14.2, "asymmetry": 0.0, "Vzz_axis": "along c (towards a neighbouring Ti)", "isotope": "115In", "quadrupole_coupling_size_MHz": 264, "highest_NQR_line_MHz": 44.0}}}, "ground_state": {"method": "r²SCAN", "program": "our DFT code", "energy_above_hull_meV_per_atom": 23, "magnetic_order": "none"}, "notes_on_the_results": {"notes": ["By Löwdin's projections, In's p orbital along the axis of Vzz holds 0.98 electrons, and the two across it 0.70 each on average. These counts move charge from anions to cations, so they compare only between sites with like neighbours, and to about 0.03 electron. In our tests such counts followed large changes of a gradient, but not always those of about 10%.", "At Pd and Ti, a coarser mesh of k-points may change the gradient by up to a quarter, or by 0.04 × 10²¹ V/m² where it is small.", "The remaining notes are on the crystal's structure and ground state.", "The crystal lies 23 meV per atom above another structure of this formula, one from the Materials Project in space group Fm-3m."]}, "run_times": {"this_property": ["Our DFT code, r²SCAN single point with electric field gradients (4 atoms, 14,976 k-points): 17 s on 16 vCPUs (AMD EPYC).", "Our DFT code, r²SCAN single point with electric field gradients (4 atoms, 5,832 k-points): 19 s on 4 vCPUs (Intel Xeon).", "Our DFT code, r²SCAN single point (4 atoms, 3,150 k-points): 25 s on 4 vCPUs (Intel Xeon).", "Together these used 7.5 vCPU-minutes."]}}